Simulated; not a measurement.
{"material": "amorphous SiO₂/largely crystalline HfO₂ with an oxide layer of 75% Sc and 25% C", "family": "dipole layers between amorphous silica and largely crystalline hafnia", "design": {"dopant": "Sc", "codopant": "C", "share": 25}, "added_cations_1e14_per_cm2": {"C": 1.81, "Sc": 5.44}, "method": "Learned potentials made this structure. NEP89 quenched the two films, and PET-MAD relaxed them, and then, with every mass set to 25 u, melted the middle of the stack at 5000 K, held it at 3200 K for 4.5 ps, cooled it to 1400 K in 9 ps and then to 100 K, and relaxed it. r²SCAN at 500 eV (PAW, Γ point, dipole correction) then relaxed it for up to 12 steps, towards 0.12 eV/Å. Atoms tagged 0 stayed where the potentials put them, and those tagged 2 moved as one body. The undoped stacks' and crystalline oxides' values were calculated beforehand in the DFT code, with the same PAW files. A threshold shift is the vacuum step of a blank, which is the same stack with a layer of HfO₂, less this stack's. In trials with C alone, no chain of bonds joined the silica to the hafnia in 12 of 16 cells. The shift of such a cell is that of two separate faces with the oxide between them, and not of a bonded gate stack. About half of the carbon was free CO₂.", "check_against_measurements": "This method missed its check: for six elements, differences between mean shifts were 0.32 V off, where 0.25 was allowed and predicting no change gives 0.44. That supports a large change's direction, and not its size. The other quantities are unchecked. No measured shift was compared for C. Measured with Sc alone, in other stacks: −0.05 V for a whole film of its oxide, with fixed charge taken out (Adachi et al., ECS Transactions 11(4), 157, 2007).", "limits": "There is no silicon channel, gate metal or fixed charge, and the layer was put at the interface by hand. The potentials have no explicit long-range electrostatics. PET-MAD's energies favour large dipoles more than r²SCAN's do, so it probably exaggerates differences between layers. The slab's free faces can set its gap. The melt's height is fixed by an assumed volume for each oxide, which the added thickness mostly repeats.", "note": "This is one small glass. Its step scatters from glass to glass by 0.6 to 1.2 V, depending on the layer, so only the mean of many is a prediction. A state's shares are as the DFT code divides it among the atoms, and another division would give other shares.", "zero_of_the_shifts": "The blank only adds HfO₂ to HfO₂, which should shift nothing, yet its vacuum step lies 0.26 ± 0.05 V from that of the stack with no layer, for an unknown cause. So the zero of these shifts is unsure by about that much, and those from the blank were mostly more negative than the measured ones. This layer's mean shift is negative from the blank and positive from the stack with no layer, so the calculation doesn't show which way it moves a threshold.", "threshold_shift_of_all_cells_V": {"mean": -0.112, "standard_error": 0.085, "cells": 128, "mean_from_the_stack_with_no_layer": 0.152}, "r2SCAN": {"vacuum_step_hafnia_less_silica_eV": -1.951, "slab_gap_eV": 4.042, "highest_filled_state_shares": {"O": 0.96, "Si": 0.03, "Hf": 0.0, "C": 0.0, "Sc": 0.01}, "lowest_empty_state_shares": {"O": 0.39, "Si": 0.0, "Hf": 0.61, "C": 0.0, "Sc": 0.0}, "threshold_shift_V": 0.569, "largest_force_left_eV_per_angstrom": 0.108, "dopants": {"C": {"effective_coordination_number": 2.47, "oxygen_bond_angstrom": 1.219, "share_of_its_oxygens_on_Si": 0.0, "share_of_its_oxygens_on_Hf": 0.4}, "Sc": {"effective_coordination_number": 4.84, "oxygen_bond_angstrom": 2.072, "share_of_its_oxygens_on_Si": 0.46, "share_of_its_oxygens_on_Hf": 0.46}}, "Si_O_Si_bridges": 42, "oxygens_on_one_Si": 12, "O_O_bonds": 0}, "structure_from_the_learned_potentials": {"cell_angstrom": [10.5, 10.5, 29.0], "elements": "O O O O O O O O Si O Si O O O Si O Si O O Si O Si O O Si Si Si O O O Si O O O Si O Si O O O Si O O O O O O O O Si Si Si Si O Si O O O O Si O O Si O Si O Si O O O Si Si Hf O O Hf Hf O O O O Hf O O O O O Hf O Hf O O O O Hf O O Hf O Hf O Hf O O O O O O Hf O O O O Hf Hf Hf O Hf O O Hf O O O Hf O Hf O O O Hf Hf O O Hf O Hf O O O Hf O Hf O O O C Sc Sc O O O Sc O O O O C O O Sc Sc O O Sc", "tags": "001010101101101100101000000111100101010101101000101000101111001110101011212122221212212111121121211212122211222212112122112122122122112111121211111111111111111111111", "positions_angstrom": [[5.346, 7.885, 5.438], [6.791, 5.822, 5.838], [7.07, 10.454, 10.371], [0.037, 2.566, 6.654], [8.213, 3.42, 12.244], [3.437, 4.273, 8.072], [4.233, 0.583, 16.961], [1.665, 0.792, 5.685], [4.077, 7.881, 11.375], [8.75, 1.886, 10.093], [1.586, 2.216, 6.448], [7.216, 5.333, 9.795], [9.118, 10.115, 12.073], [2.336, 8.826, 7.184], [8.225, 0.526, 9.364], [0.956, 5.496, 11.328], [7.77, 0.373, 6.286], [4.191, 5.452, 5.814], [6.91, 0.958, 12.803], [1.474, 7.513, 7.66], [6.7, 9.017, 12.651], [8.383, 5.905, 6.108], [7.542, 0.557, 7.882], [5.347, 9.317, 7.634], [9.937, 8.491, 5.898], [5.214, 8.133, 8.749], [2.143, 9.734, 5.823], [1.629, 3.541, 9.654], [5.244, 6.722, 11.414], [4.068, 8.442, 9.828], [10.242, 9.624, 10.9], [5.153, 6.782, 7.833], [8.458, 3.424, 7.973], [6.886, 6.607, 14.285], [2.932, 2.97, 8.888], [4.061, 9.102, 12.457], [5.375, 6.476, 6.236], [7.838, 6.937, 11.868], [8.534, 5.994, 7.733], [2.568, 7.363, 11.628], [9.028, 3.075, 6.475], [2.701, 3.575, 12.041], [9.519, 4.397, 10.018], [8.937, 9.77, 5.987], [0.19, 2.964, 11.715], [9.098, 7.178, 5.361], [3.725, 9.862, 5.382], [1.899, 6.135, 6.881], [9.48, 9.979, 9.489], [8.52, 4.809, 8.843], [6.757, 6.644, 10.67], [2.922, 4.879, 6.642], [5.168, 9.394, 6.005], [10.449, 7.977, 7.352], [7.487, 10.258, 11.911], [0.84, 8.941, 5.119], [6.597, 7.877, 9.597], [1.107, 10.411, 11.101], [0.013, 8.018, 11.061], [4.029, 2.682, 11.623], [6.382, 10.398, 5.572], [2.355, 1.893, 7.834], [1.241, 6.988, 10.789], [4.019, 2.504, 9.976], [9.209, 3.138, 11.047], [8.192, 1.866, 5.778], [7.566, 7.697, 13.321], [2.261, 3.598, 5.85], [1.591, 7.109, 9.211], [8.988, 4.465, 5.623], [1.369, 3.939, 11.186], [7.996, 2.54, 16.35], [3.943, 2.336, 23.456], [9.242, 0.78, 19.4], [2.654, 4.09, 23.826], [3.834, 1.974, 15.697], [1.278, 4.088, 22.356], [0.155, 9.339, 22.06], [7.935, 5.832, 21.866], [7.93, 9.333, 21.865], [0.221, 0.119, 16.31], [3.94, 9.336, 23.457], [1.402, 4.027, 20.212], [5.408, 5.837, 22.058], [5.094, 7.586, 23.877], [6.548, 3.762, 20.151], [2.682, 9.337, 21.874], [5.386, 3.922, 18.45], [8.869, 6.273, 16.966], [0.136, 3.875, 18.294], [6.921, 9.393, 18.102], [7.9, 7.585, 23.818], [8.179, 1.222, 15.465], [7.299, 3.802, 15.546], [1.277, 7.589, 22.358], [0.746, 7.807, 15.916], [2.649, 0.587, 23.828], [2.722, 9.125, 19.695], [1.454, 7.61, 20.246], [3.945, 5.836, 23.454], [9.319, 3.826, 19.643], [6.529, 4.088, 22.351], [6.788, 0.604, 20.174], [10.34, 7.589, 23.881], [5.096, 4.087, 23.879], [2.652, 7.59, 23.83], [1.383, 2.286, 18.209], [6.152, 5.711, 17.977], [9.188, 9.336, 23.449], [2.685, 5.84, 21.873], [0.158, 2.339, 22.06], [5.404, 9.339, 22.061], [5.526, 9.294, 15.088], [9.19, 2.338, 23.45], [2.707, 2.417, 19.77], [1.828, 9.468, 15.71], [5.091, 0.588, 23.881], [5.618, 0.489, 18.332], [7.898, 0.589, 23.814], [10.338, 0.588, 23.878], [10.386, 7.304, 17.521], [6.874, 7.793, 20.159], [7.901, 4.09, 23.827], [0.856, 9.703, 13.922], [6.521, 0.588, 22.349], [7.932, 2.346, 21.866], [8.131, 9.462, 19.723], [0.161, 5.84, 22.065], [10.343, 4.086, 23.88], [1.808, 0.512, 20.112], [1.275, 0.588, 22.356], [9.19, 5.836, 23.452], [4.606, 9.498, 19.193], [9.425, 3.076, 16.952], [6.524, 7.588, 22.348], [9.727, 8.819, 18.677], [2.409, 5.844, 19.779], [7.009, 2.284, 17.793], [1.039, 5.724, 18.192], [2.683, 2.334, 21.874], [5.67, 7.651, 18.601], [5.406, 2.339, 22.061], [8.007, 2.408, 19.819], [1.853, 9.376, 17.938], [1.734, 3.126, 15.193], [10.447, 2.081, 14.163], [4.883, 8.439, 15.741], [9.5, 10.218, 14.59], [0.367, 0.294, 18.28], [5.364, 1.836, 14.602], [3.798, 7.176, 19.213], [5.32, 3.392, 12.219], [5.157, 0.064, 13.517], [5.547, 7.598, 16.5], [8.671, 8.494, 14.2], [2.98, 0.407, 14.6], [3.742, 4.358, 19.456], [0.825, 2.603, 14.676], [4.343, 3.538, 16.794], [3.615, 8.338, 15.741], [2.327, 10.296, 12.612], [7.166, 5.856, 16.061], [4.545, 1.964, 19.233], [3.833, 1.188, 12.24], [6.762, 2.937, 13.434]]}, "structure_after_r2SCAN": {"cell_angstrom": [10.5, 10.5, 29.0], "elements": "O O O O O O O O Si O Si O O O Si O Si O O Si O Si O O Si Si Si O O O Si O O O Si O Si O O O Si O O O O O O O O Si Si Si Si O Si O O O O Si O O Si O Si O Si O O O Si Si Hf O O Hf Hf O O O O Hf O O O O O Hf O Hf O O O O Hf O O Hf O Hf O Hf O O O O O O Hf O O O O Hf Hf Hf O Hf O O Hf O O O Hf O Hf O O O Hf Hf O O Hf O Hf O O O Hf O Hf O O O C Sc Sc O O O Sc O O O O C O O Sc Sc O O Sc", "tags": "001010101101101100101000000111100101010101101000101000101111001110101011212122221212212111121121211212122211222212112122112122122122112111121211111111111111111111111", "positions_angstrom": [[5.346, 7.885, 5.438], [6.791, 5.822, 5.838], [7.108, 10.356, 10.345], [0.037, 2.566, 6.654], [8.154, 3.343, 12.246], [3.437, 4.273, 8.072], [4.359, 0.132, 16.869], [1.665, 0.792, 5.685], [4.073, 7.773, 11.326], [8.723, 1.872, 10.088], [1.586, 2.216, 6.448], [7.136, 5.24, 9.7], [9.134, 10.022, 12.072], [2.336, 8.826, 7.184], [8.231, 0.507, 9.354], [1.008, 5.467, 11.329], [7.77, 0.373, 6.286], [4.191, 5.452, 5.814], [6.849, 0.8, 12.741], [1.474, 7.513, 7.66], [6.791, 8.843, 12.63], [8.383, 5.905, 6.108], [7.542, 0.557, 7.882], [5.347, 9.317, 7.634], [9.937, 8.491, 5.898], [5.214, 8.133, 8.749], [2.143, 9.734, 5.823], [1.618, 3.529, 9.653], [5.182, 6.569, 11.314], [4.054, 8.41, 9.816], [10.245, 9.576, 10.862], [5.153, 6.782, 7.833], [8.458, 3.424, 7.973], [6.901, 6.338, 14.148], [2.932, 2.97, 8.888], [4.184, 8.944, 12.436], [5.375, 6.476, 6.236], [7.822, 6.751, 11.754], [8.534, 5.994, 7.733], [2.508, 7.446, 11.622], [9.028, 3.075, 6.475], [2.651, 3.446, 12.061], [9.478, 4.419, 10.058], [8.937, 9.77, 5.987], [0.142, 2.962, 11.718], [9.098, 7.178, 5.361], [3.725, 9.862, 5.382], [1.899, 6.135, 6.881], [9.506, 9.981, 9.462], [8.52, 4.809, 8.843], [6.704, 6.531, 10.588], [2.922, 4.879, 6.642], [5.168, 9.394, 6.005], [10.449, 7.977, 7.352], [7.499, 10.12, 11.883], [0.84, 8.941, 5.119], [6.583, 7.839, 9.606], [1.11, 10.346, 11.098], [-0.039, 7.962, 11.002], [3.969, 2.539, 11.642], [6.382, 10.398, 5.572], [2.355, 1.893, 7.834], [1.214, 6.958, 10.768], [3.98, 2.443, 9.989], [9.166, 3.123, 11.049], [8.192, 1.866, 5.778], [7.605, 7.454, 13.228], [2.261, 3.598, 5.85], [1.599, 7.087, 9.205], [8.988, 4.465, 5.623], [1.356, 3.889, 11.192], [8.121, 2.136, 16.204], [4.142, 1.734, 23.297], [9.405, 0.202, 19.244], [2.853, 3.487, 23.667], [3.81, 1.574, 15.72], [1.477, 3.486, 22.197], [0.355, 8.736, 21.901], [8.134, 5.229, 21.707], [8.129, 8.731, 21.706], [0.305, -0.434, 16.192], [4.139, 8.734, 23.298], [1.596, 3.424, 20.034], [5.608, 5.235, 21.899], [5.293, 6.984, 23.718], [6.761, 3.218, 20.023], [2.881, 8.734, 21.715], [5.565, 3.419, 18.356], [8.906, 5.918, 16.774], [0.355, 3.263, 18.132], [7.1, 8.838, 17.95], [8.099, 6.983, 23.659], [8.285, 0.839, 15.29], [7.378, 3.419, 15.473], [1.476, 6.987, 22.199], [0.913, 7.225, 15.767], [2.848, -0.016, 23.669], [2.888, 8.534, 19.527], [1.627, 7.012, 20.096], [4.145, 5.234, 23.295], [9.543, 3.18, 19.484], [6.728, 3.486, 22.192], [6.965, 0.019, 20.018], [10.539, 6.987, 23.722], [5.295, 3.485, 23.72], [2.851, 6.987, 23.67], [1.611, 1.681, 18.016], [6.27, 5.215, 17.816], [9.387, 8.734, 23.29], [2.884, 5.238, 21.714], [0.357, 1.736, 21.901], [5.603, 8.736, 21.902], [5.667, 8.96, 15.061], [9.389, 1.735, 23.291], [2.921, 1.833, 19.618], [1.905, 8.928, 15.531], [5.291, -0.014, 23.722], [5.789, -0.055, 18.166], [8.098, -0.013, 23.655], [10.538, -0.015, 23.719], [10.521, 6.743, 17.358], [7.036, 7.218, 20.005], [8.1, 3.488, 23.668], [0.949, 9.24, 13.783], [6.72, -0.014, 22.19], [8.131, 1.743, 21.707], [8.301, 8.884, 19.563], [0.36, 5.237, 21.906], [10.542, 3.484, 23.721], [1.984, -0.072, 19.97], [1.474, -0.014, 22.197], [9.389, 5.233, 23.293], [4.762, 8.956, 19.014], [9.58, 2.645, 16.755], [6.723, 6.986, 22.189], [9.923, 8.257, 18.554], [2.582, 5.256, 19.615], [7.175, 1.8, 17.646], [1.159, 5.141, 18.039], [2.883, 1.732, 21.715], [5.821, 7.13, 18.451], [5.605, 1.736, 21.902], [8.176, 1.83, 19.662], [2.033, 8.818, 17.771], [1.774, 2.751, 15.127], [10.656, 1.562, 13.962], [4.994, 8.039, 15.583], [9.603, 9.861, 14.453], [0.534, -0.297, 18.154], [5.335, 1.592, 14.613], [3.95, 6.621, 19.064], [5.249, 3.258, 12.257], [5.194, -0.159, 13.531], [5.596, 7.161, 16.362], [8.771, 8.147, 14.097], [3.001, 0.042, 14.562], [3.975, 3.796, 19.47], [0.955, 2.148, 14.541], [4.308, 3.103, 16.853], [3.74, 7.896, 15.432], [2.381, 10.036, 12.535], [7.211, 5.495, 15.888], [4.772, 1.41, 19.132], [3.796, 1.036, 12.248], [6.711, 2.742, 13.394]]}, "run_times": ["melt and quench of 2 cells with the learned potential PET-MAD, 64 runs (165 atoms): 2,082 to 5,912 s each on 4 vCPUs (AMD EPYC, Intel Xeon).", "r²SCAN relaxation, 128 runs (165 atoms): 123 to 1,053 s each on 16 vCPUs (AMD EPYC, Intel Xeon).", "HSE06 single point, 4 runs (165 atoms): 531 to 640 s each on 16 vCPUs (AMD EPYC, Intel Xeon)."]}